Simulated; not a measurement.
{"formula": "Mg14CrCu", "space_group": "P-6m2", "property": "altermagnetism and spin splitting", "method": {"name": "r²SCAN", "program": "dft", "known_error": "Its classing of a given order agreed with a second analysis for all 137 antiferromagnets in our tests, so it is as sure as the calculated order and structure."}, "notes": ["These values belong to the calculated collinear order, which may well not be the real one, and another order would have others.", "The remaining notes are on the crystal's structure and ground state.", "r²SCAN puts the magnetic metals Cr, Fe and Co too low in energy beside many of their compounds, so one that has been made can seem unstable, most of all where that element is among its competing phases.", "r²SCAN can give a metal moments that are too large, or that the real one lacks, and can choose the wrong order."], "caution": "The crystal's structure or ground state is in some doubt; see the notes after the results.", "values": {"is_altermagnet": false, "largest_spin_moment_within_a_sphere_μB": 4.1}, "structure": {"cell": {"a": 6.242, "c": 9.958}, "sites": [["Mg", "2g", 0, 0, 0.2481], ["Mg", "3j", 0.8321, 0.1679, 0], ["Mg", "3k", 0.8349, 0.1651, 0.5], ["Mg", "6n", 0.4946, 0.5054, 0.2558], ["Cr", "1c", "1/3", "2/3", 0], ["Cu", "1d", "1/3", "2/3", 0.5]], "relaxed_in": "r²SCAN", "starting_structure": "a calculated one from the Alexandria database"}, "ground_state": {"method": "r²SCAN", "program": "dft", "energy_above_hull_meV_per_atom": 71, "magnetic_order": "antiferromagnetic"}, "notes_on_the_results": {"notes": ["In the calculated order, spins are opposed in 2/3 of the Cr–Cr pairs at 6.24 Å. The real crystal's pattern can be another.", "It isn't an altermagnet, since a translation takes one spin's atoms to the other's, which makes the two spins' bands the same at every k-point. None of the orders that were searched is one.", "The remaining notes are on the crystal's structure and ground state.", "A non-collinear magnetic order, of which none was calculated, is likely to be lower."]}}